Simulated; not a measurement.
{"formula": "Na3LiU2Se6", "space_group": "C2/m", "property": "electric field gradients and quadrupole couplings", "method": {"name": "r²SCAN+rVV10", "program": "dft", "known_error": "In our tests on 74 crystals, none a known magnet or with a U, 83 quadrupole couplings lay typically 10% from the measured ones, but small ones can be far off, and in four salts with nearly degenerate d orbitals Fe's Mössbauer splittings were mostly 1.6 to 3 times too large."}, "notes": ["The gradients are for atoms at rest. Vzz is the tensor's principal value of largest size. A coupling is the size of eQVzz/h, for the isotope's tabulated quadrupole moment Q (Stone, IAEA, INDC(NDS)-0833, 2021). A site's number counts its element's sites in the structure's order.", "Spin–orbit coupling is left out, which can move the gradients at and beside U. In our tests it moved some heavy elements' by next to nothing, and Bi's in Bi₂Se₃ by over half.", "The gradients are those of the magnetic state, whose order, uneven filling of the orbitals or slight distortion can give a site a gradient or an asymmetry that the structure's symmetry forbids. Where it makes a site's atoms differ, the largest is given. An NQR line leaves out the hyperfine field of that order, which would split it.", "The remaining notes are on the crystal's structure and ground state.", "A partly filled 5f shell has several states in r²SCAN, and a calculation can end in one that is up to 0.1 eV per atom above the lowest, with another gap and another ranking of the magnetic orders.", "The ground state's moments on uranium are the spins alone, without the orbital moments that spin–orbit coupling brings. The real moments on uranium, and their order, may be quite different, or they may vanish.", "r²SCAN puts the filled 5f levels of uranium too high and the empty ones too low, which can close a gap, and then makes its magnetic order unreliable.", "The ground state's two gaps alone don't show whether spin–orbit coupling has inverted the bands.", "r²SCAN+rVV10 can give a metal moments that are too large, or that the real one lacks, and can choose the wrong order."], "caution": "Some of these results are doubtful; see the notes after them.", "structure": {"cell": {"a": 7.132, "b": 12.361, "c": 7.216, "beta": 109.23}, "sites": [["Na", "2a", 0, 0, 0], ["Na", "4g", 0, 0.337, 0], ["Li", "2d", 0, 0.5, 0.5], ["U", "4h", 0, 0.1672, 0.5], ["Se", "4i", 0.2355, 0, 0.7319], ["Se", "8j", 0.2481, 0.3294, 0.731]], "relaxed_in": "r²SCAN+rVV10", "starting_structure": "a calculated one from the Alexandria database"}, "values": {"sites": {"Na1": {"Vzz_1e21_V_per_m2": -0.45, "asymmetry": 0.02, "Vzz_axis": "towards a neighbouring Se", "isotope": "23Na", "quadrupole_coupling_size_MHz": 1.12, "highest_NQR_line_MHz": 0.56}, "Na2": {"Vzz_1e21_V_per_m2": -0.22, "asymmetry": 0.87, "Vzz_axis": "at 44° to its shortest bond (to Se)", "isotope": "23Na", "quadrupole_coupling_size_MHz": 0.565, "highest_NQR_line_MHz": 0.317}, "Li": {"Vzz_1e21_V_per_m2": 0.02}, "U": {"Vzz_1e21_V_per_m2": null}, "Se1": {"Vzz_1e21_V_per_m2": 0.96, "asymmetry": 0.02}, "Se2": {"Vzz_1e21_V_per_m2": 1.32, "asymmetry": 0.66}}}, "ground_state": {"method": "r²SCAN+rVV10", "program": "dft", "energy_above_hull_meV_per_atom": 3, "magnetic_order": "ferromagnetic", "kind_of_order_is_decided_in_this_method": false}, "notes_on_the_results": {"notes": ["In 10²¹ V/m², Vzz comes out as +2.28 (asymmetry 0.48) at U. That isn't given as a value, since the f shell may be partly filled, and this calculation can't be relied on for which of its orbitals are filled.", "At Li, Se1 and Se2, a coarser mesh of k-points may change the gradient by up to a quarter, or by 0.04 × 10²¹ V/m² where it is small.", "At Li the asymmetry comes out as 0.13, and 7Li's coupling and highest NQR line as 0.016 and 0.008 MHz. Only Vzz is given as a value, and it shows only that the gradient is near zero, since in a metal so small a one may be mostly the k-mesh's noise.", "Where the asymmetry is near 1, Vzz's sign and axis say little.", "The remaining notes are on the crystal's structure and ground state.", "The magnetic order is undecided, since the lowest states are too close to rank with confidence.", "The ground state's bands, in r²SCAN+rVV10, touch or overlap only slightly, and that functional can close a real gap."]}, "run_times": {"this_property": ["r²SCAN+rVV10 single point with electric field gradients, 2 runs (12 atoms, spin-polarised): 93 s (288 k-points) and 97 s (648 k-points) on 16 vCPUs."]}}